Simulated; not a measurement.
{"formula": "Cs2PdC2", "space_group": "P-3m1", "property": "relaxed structure and formation energy", "method": {"name": "r²SCAN", "program": "dft", "known_error": "On alloys and other crystals with few anions or none in our tests, it missed measured formation enthalpies by 0.05 eV per atom and volumes by 1.5% on average. Its competing phases and elements may have used one too. Put on one zero, their energies agreed within 0.13 meV per atom in nine of ten, but about one magnetic run in fifty ended in another state."}, "notes": ["A learned potential took the relaxation's first steps, and DFT finished it. No distortion of lower symmetry was looked for, except any that an order of spins or orbitals brings, so the crystal may be unstable against one.", "The hull is built from a list of measured and predicted phases of these elements, in the same method. Most of those were relaxed by a learned potential and then loosely by DFT, which in a few left the potential's cell as it was.", "In our tests the cohesive energies of 22 transition metals missed by 0.4 eV per atom on average, and a compound carries its elements' errors in proportion.", "Our list of phases has no other structure of this formula, so none was compared.", "In an intermetallic compound, boride, carbide or silicide of a transition metal, the gap in r²SCAN can be too wide as well as too narrow."], "structure": {"cell": {"a": 5.678, "c": 5.279}, "sites": [["Cs", "2d", "1/3", "2/3", 0.2758], ["Pd", "1a", 0, 0, 0], ["C", "2c", 0, 0, 0.3804]], "relaxed_in": "r²SCAN", "before_relaxation": {"source": "a measured one from the Crystallography Open Database", "space_group": "P-3m1", "cell": {"a": 5.624, "c": 5.298}, "sites": [["Cs", "2d", "1/3", "2/3", 0.2736], ["Pd", "1a", 0, 0, 0], ["C", "2c", 0, 0, 0.3811]]}}, "values": {"formation_energy_eV_per_atom": -0.054, "energy_above_hull_meV_per_atom": 0, "cohesive_energy_eV_per_atom": 4.19, "band_gap_eV": 1.89, "gap_is_direct": false, "least_direct_gap_eV": 1.95, "density_g_per_cm3": 4.46, "volume_Å3_per_atom": 29.48, "magnetic_order": "none", "dimensions_of_bonding": 3, "is_polar": false, "nearest_neighbours_Å": {"C–C": 1.26, "Pd–C": 2.01, "Cs–C": 3.32}, "neighbours": {"Cs": "6 C (3 at 3.32 and 3 at 3.75 Å) and 3 Pd at 3.59 Å", "Pd": "2 C at 2.01 Å (180° apart)", "C": "1 C at 1.26 Å, 1 Pd at 2.01 Å (C–C–Pd 180°) and 6 Cs (3 at 3.32 and 3 at 3.75 Å)"}, "lowest_mixture_of_other_formulas": [{"formula": "CsC8", "space_group": "Fddd", "share_of_atoms": 0.45, "formation_energy_eV_per_atom": -0.08, "structure_is_by_analogy": true}, {"formula": "Cs2Pd3", "space_group": "C2/m", "share_of_atoms": 0.333, "formation_energy_eV_per_atom": -0.054, "structure_is_from": "Alexandria"}, {"formula": "Cs", "share_of_atoms": 0.217}], "energy_above_that_mixture_meV_per_atom": 0}, "measured": ["Measured at an unlisted temperature: a = 5.624 Å and c = 5.298 Å (Ruschewitz, Zeitschrift für anorganische und allgemeine Chemie 627, 1231, 2001; COD 1526416). The relaxed volume is 1.6% larger. In the measured cell, the relaxed fractional coordinates put every atom within 0.02 Å of its measured place.", "The measured highest zone-centre phonon that isn't an LO mode is 1841 cm⁻¹ (quoted by Billetter, thesis, 2010).", "Measured: volume 29.02 Å³/atom (diffraction)."], "notes_on_the_results": {"notes": ["The formation energy is relative to bcc Cs, fcc Pd (ferromagnetic in r²SCAN, unlike the real metal; the moments lower it by about 10 meV per atom) and graphite.", "The relaxed crystal is itself among the listed phases, one from the Materials Project, and the Materials Project or the COD lists a sample in its space group.", "No moments survive from a start with parallel spins.", "The band gap is indirect, from L to A. The least direct gap lies at L."]}, "run_times": {"relaxation_and_ground_state": ["r²SCAN single point, 2 runs (5 atoms): 6 s (80 k-points, spin-polarised) and 8 s (336 k-points) on 4 vCPUs (AMD EPYC).", "r²SCAN relaxation (5 atoms, 80 k-points, 5 steps): 6 s on 4 vCPUs (AMD EPYC).", "r²SCAN single point with band energies, 3 runs (5 atoms, 80 k-points): from 5 s (bands at 37 k-points) to 6 s (bands at 15 k-points) on 4 vCPUs (AMD EPYC), summing to 17 s.", "Together these used 2.5 vCPU-minutes."]}}